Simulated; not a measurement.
{"formula": "LaAs2", "space_group": "P2_1/c", "property": "Seebeck coefficient against doping and temperature", "of": {"carriers": "holes"}, "method": {"name": "Boltzmann equation at a constant relaxation time, on HSE06's bands with spin–orbit coupling, as our own script fitted them to its levels and r²SCAN's", "program": "The DFT code and BoltzTraP2 26.3.1", "known_error": "In our tests on 16 doped crystals with gaps under 1 eV in r²SCAN, it missed 66 measured coefficients by 20 μV/K in the median, and nine in ten by under 70. Our checks add no k-points between the lines that a note describes, so a value can occasionally be off by several times what they show, above all where many bands cross near an edge, as in a supercell."}, "notes": ["The undoped values hang on the gap, and the coefficient above all on the assumption that electrons and holes have the same relaxation time. At 300 K they hold only for a perfect crystal, since a real one's defects can outnumber so few carriers.", "Each mass is that of one parabolic band with as many holes and the same conductivity or Seebeck coefficient. Those are of the holes alone, and count the undoped crystal's own among them.", "The values without an axis are for grains of all orientations side by side. In so low a symmetry the axes are the conductivity's principal ones, which are found anew at each doping and temperature.", "While one sign of carrier conducts, the coefficient depends on how the relaxation time changes with energy, and not on its length. The second set of values has scattering in proportion to the density of states, which in doped crystals missed measurements by more, nearly always falling short, and sometimes had the wrong sign.", "The highest power factor is sought among the dopings of 10¹⁷ to 10²¹ per cm³ that give the coefficient the carriers' own sign, and leave the Fermi level within 0.5 eV of the gap.", "Doping only moves the Fermi level in the static crystal's bands, which is crude at 10²¹ per cm³. Phonon drag and polarons are left out, and whether the crystal can be so doped or so heated isn't calculated."], "caution": "Some of these results are doubtful; see the notes after them.", "structure": {"cell": {"a": 4.24, "b": 6.935, "c": 10.683, "beta": 106.6}, "sites": [["La", "4e", 0.0877, 0.1847, 0.361], ["As", "4e", 0.284, 0.6228, 0.4506], ["As", "4e", 0.4649, 0.15, 0.6704]], "relaxed_in": "r²SCAN+rVV10", "starting_structure": "a calculated one from the Materials Project"}, "values": {"net_doping_per_cm3": [1e+18, 1e+19, 1e+20, 1e+21], "seebeck_coefficient_microvolt_per_K": {"300 K": [459, 266, 98, 31], "600 K": [150, 333, 164, 57], "900 K": [-1, 152, 211, 84]}, "seebeck_coefficient_with_scattering_by_density_of_states_microvolt_per_K": {"300 K": [396, 209, 71, -24], "600 K": [114, 281, 118, -24], "900 K": [-18, 107, 148, -6]}, "seebeck_coefficient_by_axis_microvolt_per_K": {"best conducting": {"300 K": [453, 260, 100, 27], "600 K": [129, 337, 169, 50], "900 K": [-6, 155, 212, 71]}, "second": {"300 K": [463, 270, 91, 25], "600 K": [236, 326, 149, 51], "900 K": [49, 182, 194, 82]}, "third": {"300 K": [484, 300, 149, 52], "600 K": [-113, 359, 240, 94], "900 K": [-120, 21, 284, 128]}}, "conductivity_over_relaxation_time_1e18_per_ohm_m_s": {"300 K": [0.069, 0.69, 6.4, 39], "600 K": [0.17, 0.64, 5.9, 36], "900 K": [0.96, 1.1, 5.2, 33]}, "conductivity_over_relaxation_time_by_axis_1e18_per_ohm_m_s": {"best conducting": {"300 K": [0.1, 1.0, 9.4, 63], "600 K": [0.26, 0.94, 8.8, 56], "900 K": [1.4, 1.6, 7.8, 49]}, "second": {"300 K": [0.098, 0.98, 9.0, 35], "600 K": [0.21, 0.88, 7.8, 34], "900 K": [1.1, 1.3, 6.4, 33]}, "third": {"300 K": [0.0066, 0.065, 0.84, 18], "600 K": [0.048, 0.1, 1.1, 17], "900 K": [0.37, 0.35, 1.3, 16]}}, "undoped_seebeck_coefficient_microvolt_per_K": {"300 K": null, "600 K": -10, "900 K": -20}, "undoped_seebeck_coefficient_with_scattering_by_density_of_states_microvolt_per_K": {"300 K": -28, "600 K": -28, "900 K": -34}, "undoped_seebeck_coefficient_by_axis_microvolt_per_K": {"best conducting": {"300 K": null, "600 K": -46, "900 K": -27}, "second": {"300 K": 261, "600 K": 98, "900 K": 29}, "third": {"300 K": -378, "600 K": -213, "900 K": -133}}, "undoped_conductivity_over_relaxation_time_1e18_per_ohm_m_s": {"300 K": 0.0016, "600 K": 0.16, "900 K": 0.96}, "undoped_conductivity_over_relaxation_time_by_axis_1e18_per_ohm_m_s": {"best conducting": {"300 K": 0.0025, "600 K": 0.25, "900 K": 1.4}, "second": {"300 K": 0.0018, "600 K": 0.18, "900 K": 1.1}, "third": {"300 K": 0.00041, "600 K": 0.054, "900 K": 0.38}}, "undoped_carriers_of_each_sign_per_cm3": {"300 K": 1.1e+16, "600 K": 1.3e+18, "900 K": 8.4e+18}, "fermi_level_below_the_valence_band_top_eV": {"300 K": [-0.07, 0.0, 0.09, 0.37], "600 K": [-0.17, -0.08, 0.07, 0.35], "900 K": [-0.18, -0.14, 0.02, 0.32]}, "conductivity_mass_in_electron_masses": {"300 K": [0.41, 0.41, 0.44, 0.72], "600 K": [0.45, 0.45, 0.48, 0.78], "900 K": [0.52, 0.52, 0.55, 0.86]}, "seebeck_mass_in_electron_masses": {"300 K": [0.77, 0.77, 0.76, 1.0], "600 K": [0.76, 0.76, 0.75, 0.97], "900 K": [null, 0.79, 0.8, 0.98]}, "highest_power_factor_over_relaxation_time_1e10_W_per_m_K2_s": {"300 K": 6.9, "600 K": 16, "900 K": 27}, "doping_at_that_power_factor_per_cm3": {"300 K": 5e+19, "600 K": 1e+20, "900 K": 3e+20}, "seebeck_coefficient_at_that_power_factor_microvolt_per_K": {"300 K": 147, "600 K": 154, "900 K": 144}, "gap_of_these_bands_eV": 0.37}, "ground_state": {"method": "r²SCAN+rVV10", "program": "dft", "energy_above_hull_meV_per_atom": 0, "magnetic_order": "none"}, "notes_on_the_results": {"notes": ["The bands are r²SCAN's, corrected by a fit to HSE06's own levels at 39 k-points. Near the edges the fit misses a point that is left out of it by about 7 meV, on average.", "The bands have a gap of 0.37 eV, against a gap of 0.28 eV in r²SCAN with spin–orbit coupling. HSE06 was made self-consistent on a thin k-mesh, which can widen a narrow gap by about 0.05 eV. HSE06 places f bands only roughly, so these results would be unreliable if the narrow f bands of La lay near a band edge, which this calculation doesn't tell.", "Within 0.3 eV of their top, the valence bands have maxima at the zone-boundary point k = (0.5, 0, 0) (one valley). Here k is in the reciprocal axes of the conventional cell. Valleys with a barrier of under 15 meV between them count as one. Where two bands cross, the interpolation can make the crossing look like a valley.", "The sums count the calculated bands' states within 1.2 eV of the band edges, with BoltzTraP2's limit on the Fermi function's argument (fd._FD_XMAX) set to 60. For the second set, our script finds the mean squared velocity at each energy in bins of 0.005 meV, on up to eight randomly shifted k-meshes.", "BoltzTraP2 interpolated the bands from 1,095 k-points that symmetry leaves distinct, and misses further points near the edges by about 1 meV. The crystal's lattice planes lie up to 10.2 Å apart, so each k-point near a band edge was put on a line of 12 across the zone, at right angles to those planes. As a check, the sums were repeated with lines of half as many, and with a Fourier series that is smoother from one line to the next, each time with other random shifts. That changes the given tables of Seebeck coefficients and conductivities by 5% or less, with a coefficient's size taken as at least 86 μV/K and at most 500. Any that it changes by over 5%, or doesn't give, is null, as is an axis's coefficient wherever its conductivity is. So is any mass or power factor that rests on one, or itself changes by over 10%, or whose best doping isn't settled. A Seebeck mass is also null where the coefficient is under 10 μV/K in size.", "The undoped crystal's own electrons and holes change the coefficient by 10 μV/K or more up to 10¹⁹ per cm³ at 600 K and up to 10¹⁹ at 900 K, and the second set's often at heavier doping and lower temperature too. Those values, of which some even have their sign reversed, hang on the gap, and on giving electrons and holes the same relaxation time.", "The remaining notes are on the crystal's structure and ground state.", "In r²SCAN+rVV10, a gap as narrow as this crystal's is often half the real one, or less."]}, "run_times": {"this_property": ["r²SCAN single point, 2 runs (12 atoms): 11 s (36 k-points) and 24 s (126 k-points) on 4 vCPUs (AMD EPYC).", "r²SCAN single point with band energies, 2 runs (12 atoms, 72 k-points): 12 s (bands at 47 k-points) and 20 s (bands at 157 k-points) on 16 vCPUs (AMD EPYC).", "r²SCAN single point with band energies (12 atoms, 72 k-points, bands at 10 k-points): 15 s on 4 vCPUs (AMD EPYC).", "r²SCAN+SOC single point with band energies, 17 runs (12 atoms, 72 k-points): from 25 s (bands at 9 k-points) to 2.8 min (bands at 82 k-points) on 16 vCPUs, summing to 26 min.", "Gaussian-process model of a hybrid's correction to the bands, 3 runs: 2 s each on 4 vCPUs (AMD EPYC), summing to 6 s.", "HSE06+SOC single point with band energies, 3 runs (12 atoms, 16 k-points, light settings): from 1.9 min (bands at 12 k-points) to 2.6 min (bands at 9 k-points) on 32 vCPUs (AMD EPYC), summing to 6.8 min.", "BoltzTraP2, band interpolation and Boltzmann transport, 3 runs (12 atoms, 9 bands): from 7 s (897 irreducible k-points) to 8 s (1,095 irreducible k-points) on 4 vCPUs (AMD EPYC), summing to 23 s.", "BoltzTraP2, band interpolation and search for valleys (12 atoms, 9 bands, 450 irreducible k-points): 4 s on 4 vCPUs (AMD EPYC).", "Together these used 11 vCPU-hours."]}}